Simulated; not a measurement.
{"formula": "Ba3GeO5", "space_group": "P4/ncc", "property": "band gap", "method": {"name": "HSE06, without phonons or spin–orbit coupling, but for the values that name the coupling", "program": "dft"}, "values": {"band_gap_eV": 4.68, "gap_type": "direct", "valence_top_at": "Γ", "conduction_bottom_at": "Γ", "least_direct_gap_eV": 4.68, "band_gap_with_spin_orbit_eV": 4.66}, "structure": {"origin_choice": 2, "cell": {"a": 7.339, "c": 11.675}, "sites": [["Ba", "4c", 0.25, 0.25, -0.0009], ["Ba", "8f", 0.066, 0.934, 0.25], ["Ge", "4b", 0.75, 0.25, 0], ["O", "4c", 0.25, 0.25, 0.2752], ["O", "16g", 0.0985, 0.6356, 0.4074]], "relaxed_in": "r²SCAN", "starting_structure": "a calculated one from the Materials Project"}, "ground_state": {"method": "r²SCAN", "program": "dft", "energy_above_hull_meV_per_atom": 0, "band_gap_eV": 3.78, "magnetic_order": "none"}, "notes_on_the_results": {"notes": ["The gap with spin–orbit coupling is HSE06's, less the 0.02 eV that the coupling takes from the gap in r²SCAN on this structure."], "on_the_method": {"known_error": "In our tests on crystals other than halides to which it gave 4 to 6 eV, HSE06 missed 14 measured band gaps by 0.4 eV on average, nearly always too narrow, and 28 edges of absorption by as much, either way."}}, "run_times": {"this_property": ["HSE06 single point with band energies (36 atoms, 8 k-points, bands at 2 k-points): 34 s on 16 vCPUs (AMD EPYC).", "r²SCAN+SOC single point with band energies (36 atoms, 18 k-points, with a search for the band edges over many further k-points): 43 s on 16 vCPUs (AMD EPYC).", "Together these used 21 vCPU-minutes.", "Of these, the runs added for a study of the band edges with spin–orbit coupling (methods run: r²SCAN+SOC) used 11 vCPU-minutes.", "A calculation may also rest on runs that weren't added for it."]}}